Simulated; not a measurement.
{"series": "Selective deposition: NiCp₂ [bis(cyclopentadienyl)nickel] on each surface", "what_changes": "the surface", "about": "These values are gathered from the members' own records, and the series may have further members that aren't given here. A pair of members is compared in the methods that have both. The methods disagree on it if two put it in opposite orders, each by more than any stated margin, and it's otherwise too close to tell if one is within that margin. Signs are counted likewise. A percentage is null where the mean size is within the margin. Agreement between methods doesn't show that they're right.", "quantities": [{"quantity": "the whole molecule's adsorption energy, in eV", "methods_and_checks": ["Plane-wave PAW DFT on slabs in the DFT code. Learned potentials proposed the structures, r²SCAN+rVV10 converged them, and any other method is a single point on those. Energies have no zero-point terms. The fastest of the searched reactions is taken for each member, by transition-state theory at 250 °C and 10 Pa, so its sort can change along the series. No rate can exceed the gas's collisions with a site. A star marks what is bound to the surface, and an amorphous face is one small patch, whose sites may not be typical. A product can fall back until its by-product leaves, or until a further step uses it up, which is assumed to take a second. An H atom that splits off an arriving molecule on a metal is assumed not to return. This method's transition states missed our check against measurements: r²SCAN+rVV10 put 18 of 19, mostly of small molecules on silicon and metals, lower against the gas than experiments do, and was off by 0.38 eV on average (76% of their mean size, or 3.7 decades in a rate at 250 °C), and rev-vdW-DF2 by 0.30 eV (59%). A second check judged r²SCAN+rVV10's mean errors by pass marks that we fixed beforehand. Its measurements are mostly of small molecules, and its desorptions mostly of weakly bound ones, near 200 K. The 55 free-energy barriers to desorption from metals were 22% off, mostly too high, which passes, but is no better than guessing one value for all (rev-vdW-DF2 was 30% off, mostly too low, and misses). Without Au and Ag r²SCAN+rVV10's error is 32%, which would miss. The 31 on bare oxides and graphite were 18% off, which passes (rev-vdW-DF2 was 29% off, and misses). The 20 prefactors of desorption were 1.5 decades off, mostly too high, which only just passes, but is no better than guessing one value for all. The 16 free-energy barriers to a first reaction on metals were 26% off, mostly too low, which misses (rev-vdW-DF2 was 26% off, mostly too low, and misses). The 14 free-energy barriers to a layer's decomposition on metals were 51% off, mostly too high, which misses, and is no better than guessing one value for all (rev-vdW-DF2 was 50% off, and misses). The worst was four times too high, in a perfect layer that left its fragments no free site, and 3 more layers gave no value. The 10 chances that a precursor reacts at a collision were 4.2 decades off, too high in 8, which misses, and is no better than guessing one value for all (rev-vdW-DF2 was 4.0 decades off, too high in 8, and misses). About half of those references are our estimates from the dose that saturates a face, whereas the calculation is for its best site. The 12 chances that H₂ or CH₄ reacts at a collision with a metal were 1.6 decades off, too high in 12, which passes (rev-vdW-DF2 was 1.0 decades off, too high in 10, and passes). The 43 full layers' densities were 27% off, which misses. On metals the outcome was right for 42 of 43 molecules that react on heating, and 18 of 27 that leave whole, which misses. Another 5 of its slowest cases hadn't ended. No rate was checked for a precursor of Mo, Ru or Hf, on a native oxide, or for any precursor on a layer. These are calculated steps on ideal slabs, and no forecast of whether or where a film grows, even where the methods agree. A rule that we built on such steps called 22 of 50 published cases of selective deposition rightly (44%), where always saying “no selectivity” gets 25."], "members": [{"member": "Si(100)-(2×1), with one H on each dimer atom", "note": "Our H-terminated Si(100) is taken to keep all its H, but a dimer's loss of H₂ costs only 2.2 eV on average in r²SCAN+rVV10. So a hot face has some bare dimers, whose reactions are left out, and can outweigh those that are given.", "r²SCAN+rVV10": -0.49, "rev-vdW-DF2": -0.48, "optB88-vdW": -0.65, "HSE06-D3(BJ)": -0.6}, {"member": "amorphous SiO₂ with 4.1 OH per nm²", "r²SCAN+rVV10": -0.85, "rev-vdW-DF2": -0.77, "optB88-vdW": -1.04, "HSE06-D3(BJ)": -0.94, "ωB97M-V": -0.88}, {"member": "amorphous Si₃N₄ with 4.3 NH₂ and 4.3 NH per nm²", "r²SCAN+rVV10": -0.72, "rev-vdW-DF2": -0.61, "optB88-vdW": -0.82, "HSE06-D3(BJ)": -0.77, "ωB97M-V": -0.79}, {"member": "bare Cu(111)", "r²SCAN+rVV10": -0.98, "rev-vdW-DF2": -0.81, "optB88-vdW": -0.89}, {"member": "methylated amorphous SiO₂ (a model of SiOCH), with 2.8 Si–CH₃ and 1.4 OH per nm²", "r²SCAN+rVV10": -0.64, "rev-vdW-DF2": -0.55, "optB88-vdW": -0.79, "HSE06-D3(BJ)": -0.7, "ωB97M-V": -0.69}]}, {"quantity": "the energy of the fastest reaction's top, from the reactants, in eV", "methods_and_checks": ["Plane-wave PAW DFT on slabs in the DFT code. Learned potentials proposed the structures, r²SCAN+rVV10 converged them, and any other method is a single point on those. Energies have no zero-point terms. The fastest of the searched reactions is taken for each member, by transition-state theory at 250 °C and 10 Pa, so its sort can change along the series. No rate can exceed the gas's collisions with a site. A star marks what is bound to the surface, and an amorphous face is one small patch, whose sites may not be typical. A product can fall back until its by-product leaves, or until a further step uses it up, which is assumed to take a second. An H atom that splits off an arriving molecule on a metal is assumed not to return. This method's transition states missed our check against measurements: r²SCAN+rVV10 put 18 of 19, mostly of small molecules on silicon and metals, lower against the gas than experiments do, and was off by 0.38 eV on average (76% of their mean size, or 3.7 decades in a rate at 250 °C), and rev-vdW-DF2 by 0.30 eV (59%). A second check judged r²SCAN+rVV10's mean errors by pass marks that we fixed beforehand. Its measurements are mostly of small molecules, and its desorptions mostly of weakly bound ones, near 200 K. The 55 free-energy barriers to desorption from metals were 22% off, mostly too high, which passes, but is no better than guessing one value for all (rev-vdW-DF2 was 30% off, mostly too low, and misses). Without Au and Ag r²SCAN+rVV10's error is 32%, which would miss. The 31 on bare oxides and graphite were 18% off, which passes (rev-vdW-DF2 was 29% off, and misses). The 20 prefactors of desorption were 1.5 decades off, mostly too high, which only just passes, but is no better than guessing one value for all. The 16 free-energy barriers to a first reaction on metals were 26% off, mostly too low, which misses (rev-vdW-DF2 was 26% off, mostly too low, and misses). The 14 free-energy barriers to a layer's decomposition on metals were 51% off, mostly too high, which misses, and is no better than guessing one value for all (rev-vdW-DF2 was 50% off, and misses). The worst was four times too high, in a perfect layer that left its fragments no free site, and 3 more layers gave no value. The 10 chances that a precursor reacts at a collision were 4.2 decades off, too high in 8, which misses, and is no better than guessing one value for all (rev-vdW-DF2 was 4.0 decades off, too high in 8, and misses). About half of those references are our estimates from the dose that saturates a face, whereas the calculation is for its best site. The 12 chances that H₂ or CH₄ reacts at a collision with a metal were 1.6 decades off, too high in 12, which passes (rev-vdW-DF2 was 1.0 decades off, too high in 10, and passes). The 43 full layers' densities were 27% off, which misses. On metals the outcome was right for 42 of 43 molecules that react on heating, and 18 of 27 that leave whole, which misses. Another 5 of its slowest cases hadn't ended. No rate was checked for a precursor of Mo, Ru or Hf, on a native oxide, or for any precursor on a layer. These are calculated steps on ideal slabs, and no forecast of whether or where a film grows, even where the methods agree. A rule that we built on such steps called 22 of 50 published cases of selective deposition rightly (44%), where always saying “no selectivity” gets 25."], "members": [{"member": "Si(100)-(2×1), with one H on each dimer atom", "note": "Si–H* + NiCp₂ → Si–Ni(C₅H₅)* + CpH. The total spin changes on its way, and that crossing wasn't calculated. Our H-terminated Si(100) is taken to keep all its H, but a dimer's loss of H₂ costs only 2.2 eV on average in r²SCAN+rVV10. So a hot face has some bare dimers, whose reactions are left out, and can outweigh those that are given.", "r²SCAN+rVV10": 0.29, "rev-vdW-DF2": 0.23, "optB88-vdW": 0.04, "HSE06-D3(BJ)": 0.6}, {"member": "amorphous SiO₂ with 4.1 OH per nm²", "note": "O–H* + NiCp₂ → O–Ni(C₅H₅)* + CpH. In r²SCAN+rVV10 its products lie 0.26 eV above that top, which can matter more to its rate.", "r²SCAN+rVV10": 0.21, "rev-vdW-DF2": 0.28, "optB88-vdW": 0.0, "HSE06-D3(BJ)": 0.14}, {"member": "amorphous Si₃N₄ with 4.3 NH₂ and 4.3 NH per nm²", "note": "N–H* + NiCp₂ → N–Ni(C₅H₅)* + CpH. The total spin changes on its way, and that crossing wasn't calculated.", "r²SCAN+rVV10": 0.75, "rev-vdW-DF2": 0.52, "optB88-vdW": 0.33, "HSE06-D3(BJ)": 0.99, "ωB97M-V": 1.19}, {"member": "methylated amorphous SiO₂ (a model of SiOCH), with 2.8 Si–CH₃ and 1.4 OH per nm²", "note": "O–H* + NiCp₂ → O–Ni(C₅H₅)* + CpH. In r²SCAN+rVV10 its products lie 0.23 eV above that top, which can matter more to its rate.", "r²SCAN+rVV10": 0.24, "rev-vdW-DF2": 0.33, "optB88-vdW": 0.04, "HSE06-D3(BJ)": 0.19, "ωB97M-V": 0.32}]}, {"quantity": "the fastest reaction's barrier from the bound molecule, in eV"}, {"quantity": "the fastest reaction's effective free-energy barrier G at 250 °C and 10 Pa, in eV, such that its rate for a site is (kT/h) exp(−G/kT)", "methods_and_checks": ["Plane-wave PAW DFT on slabs in the DFT code. Learned potentials proposed the structures, r²SCAN+rVV10 converged them, and any other method is a single point on those. Energies have no zero-point terms. The fastest of the searched reactions is taken for each member, by transition-state theory at 250 °C and 10 Pa, so its sort can change along the series. No rate can exceed the gas's collisions with a site. A star marks what is bound to the surface, and an amorphous face is one small patch, whose sites may not be typical. A product can fall back until its by-product leaves, or until a further step uses it up, which is assumed to take a second. An H atom that splits off an arriving molecule on a metal is assumed not to return. This method's transition states missed our check against measurements: r²SCAN+rVV10 put 18 of 19, mostly of small molecules on silicon and metals, lower against the gas than experiments do, and was off by 0.38 eV on average (76% of their mean size, or 3.7 decades in a rate at 250 °C), and rev-vdW-DF2 by 0.30 eV (59%). A second check judged r²SCAN+rVV10's mean errors by pass marks that we fixed beforehand. Its measurements are mostly of small molecules, and its desorptions mostly of weakly bound ones, near 200 K. The 55 free-energy barriers to desorption from metals were 22% off, mostly too high, which passes, but is no better than guessing one value for all (rev-vdW-DF2 was 30% off, mostly too low, and misses). Without Au and Ag r²SCAN+rVV10's error is 32%, which would miss. The 31 on bare oxides and graphite were 18% off, which passes (rev-vdW-DF2 was 29% off, and misses). The 20 prefactors of desorption were 1.5 decades off, mostly too high, which only just passes, but is no better than guessing one value for all. The 16 free-energy barriers to a first reaction on metals were 26% off, mostly too low, which misses (rev-vdW-DF2 was 26% off, mostly too low, and misses). The 14 free-energy barriers to a layer's decomposition on metals were 51% off, mostly too high, which misses, and is no better than guessing one value for all (rev-vdW-DF2 was 50% off, and misses). The worst was four times too high, in a perfect layer that left its fragments no free site, and 3 more layers gave no value. The 10 chances that a precursor reacts at a collision were 4.2 decades off, too high in 8, which misses, and is no better than guessing one value for all (rev-vdW-DF2 was 4.0 decades off, too high in 8, and misses). About half of those references are our estimates from the dose that saturates a face, whereas the calculation is for its best site. The 12 chances that H₂ or CH₄ reacts at a collision with a metal were 1.6 decades off, too high in 12, which passes (rev-vdW-DF2 was 1.0 decades off, too high in 10, and passes). The 43 full layers' densities were 27% off, which misses. On metals the outcome was right for 42 of 43 molecules that react on heating, and 18 of 27 that leave whole, which misses. Another 5 of its slowest cases hadn't ended. No rate was checked for a precursor of Mo, Ru or Hf, on a native oxide, or for any precursor on a layer. These are calculated steps on ideal slabs, and no forecast of whether or where a film grows, even where the methods agree. A rule that we built on such steps called 22 of 50 published cases of selective deposition rightly (44%), where always saying “no selectivity” gets 25."], "members": [{"member": "Si(100)-(2×1), with one H on each dimer atom", "note": "Si–H* + NiCp₂ → Si–Ni(C₅H₅)* + CpH. The total spin changes on its way, and that crossing wasn't calculated. In r²SCAN+rVV10 that rate is 10^-4.4 s⁻¹. Our H-terminated Si(100) is taken to keep all its H, but a dimer's loss of H₂ costs only 2.2 eV on average in r²SCAN+rVV10. So a hot face has some bare dimers, whose reactions are left out, and can outweigh those that are given.", "r²SCAN+rVV10": 1.81, "rev-vdW-DF2": 1.75, "optB88-vdW": 1.55, "HSE06-D3(BJ)": 2.12}, {"member": "amorphous SiO₂ with 4.1 OH per nm²", "note": "O–H* + NiCp₂ → O–Ni(C₅H₅)* + CpH. In r²SCAN+rVV10 its products lie 0.26 eV above that top, which can matter more to its rate. In r²SCAN+rVV10 that rate is 10^-1.5 s⁻¹.", "r²SCAN+rVV10": 1.51, "rev-vdW-DF2": 1.58, "optB88-vdW": 1.3, "HSE06-D3(BJ)": 1.44}, {"member": "amorphous Si₃N₄ with 4.3 NH₂ and 4.3 NH per nm²", "note": "N–H* + NiCp₂ → N–Ni(C₅H₅)* + CpH. The total spin changes on its way, and that crossing wasn't calculated. In r²SCAN+rVV10 that rate is 10^-9.2 s⁻¹.", "r²SCAN+rVV10": 2.31, "rev-vdW-DF2": 2.08, "optB88-vdW": 1.89, "HSE06-D3(BJ)": 2.55, "ωB97M-V": 2.75}, {"member": "methylated amorphous SiO₂ (a model of SiOCH), with 2.8 Si–CH₃ and 1.4 OH per nm²", "note": "O–H* + NiCp₂ → O–Ni(C₅H₅)* + CpH. In r²SCAN+rVV10 its products lie 0.23 eV above that top, which can matter more to its rate. In r²SCAN+rVV10 that rate is 10^-2.4 s⁻¹.", "r²SCAN+rVV10": 1.61, "rev-vdW-DF2": 1.7, "optB88-vdW": 1.4, "HSE06-D3(BJ)": 1.55, "ωB97M-V": 1.68}]}]}